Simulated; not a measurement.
{"formula": "C22H17P", "space_group": "P2_1", "property": "relaxed structure and formation energy", "method": {"name": "r²SCAN+rVV10", "program": "dft", "known_error": "On molecular and organic crystals with hydrogen in our tests, none with a Hubbard U, it put 14 formation energies 0.1 eV per atom below their measured enthalpies, and made volumes 5% too small, on average. Its competing phases and elements may have used any of our builds. Put on one zero, their energies agreed within 0.13 meV per atom in nine of ten, but about one magnetic run in fifty ended in another state."}, "notes": ["The hull is built from a list of measured and predicted phases of these elements, in the same method. Most of those were relaxed by a learned potential and then loosely by DFT, which in a few left the potential's cell as it was.", "The formation energy leaves out zero-point energy, which matters with so much hydrogen.", "The cohesive energy is relative to free atoms, and not to free molecules.", "An organic compound can lie far above the hull and still keep, since its bonds change only over high barriers.", "The groups are judged by their atoms' distances, and leave out bonds to metals.", "A label such as C1 counts that element's sites, in the structure's order.", "Our list of phases has no other structure of this formula, so none was compared."], "caution": "Some of these results are doubtful; see the notes after them.", "structure": {"cell": {"a": 12.01, "b": 5.655, "c": 12.446, "beta": 115.45}, "sites": [["C", "2a", 0.0178, 0, 0.3648], ["C", "2a", 0.027, 0.1976, 0.3054], ["C", "2a", 0.0319, 0.9568, 0.8734], ["C", "2a", 0.0457, 0.7462, 0.8207], ["C", "2a", 0.0971, 0.9951, 0.489], ["C", "2a", 0.1014, 0.9992, 0.9941], ["C", "2a", 0.1329, 0.5809, 0.8933], ["C", "2a", 0.1724, 0.1877, 0.5325], ["C", "2a", 0.1871, 0.833, 0.0644], ["C", "2a", 0.2028, 0.6242, 0.0132], ["C", "2a", 0.2525, 0.2322, 0.6572], ["C", "2a", 0.2607, 0.0686, 0.7456], ["C", "2a", 0.2626, 0.4316, 0.378], ["C", "2a", 0.292, 0.2524, 0.3173], ["C", "2a", 0.321, 0.442, 0.6943], ["C", "2a", 0.335, 0.6359, 0.4113], ["C", "2a", 0.3331, 0.1136, 0.865], ["C", "2a", 0.3921, 0.2771, 0.2903], ["C", "2a", 0.3944, 0.4854, 0.8139], ["C", "2a", 0.401, 0.3223, 0.9001], ["C", "2a", 0.4365, 0.6587, 0.3855], ["C", "2a", 0.4645, 0.4802, 0.3242], ["H", "2a", 0.0342, 0.589, 0.1804], ["H", "2a", 0.0467, 0.3573, 0.6766], ["H", "2a", 0.088, 0.1625, 0.0327], ["H", "2a", 0.0934, 0.849, 0.5438], ["H", "2a", 0.1464, 0.4166, 0.8559], ["H", "2a", 0.2083, 0.9057, 0.721], ["H", "2a", 0.2416, 0.8631, 0.1587], ["H", "2a", 0.2357, 0.0942, 0.2915], ["H", "2a", 0.2694, 0.4939, 0.0676], ["H", "2a", 0.3121, 0.7779, 0.457], ["H", "2a", 0.3152, 0.5737, 0.6287], ["H", "2a", 0.3342, 0.9866, 0.9309], ["H", "2a", 0.4136, 0.1367, 0.2428], ["H", "2a", 0.4447, 0.6507, 0.8401], ["H", "2a", 0.4559, 0.361, 0.9933], ["H", "2a", 0.4575, 1.0004, 0.6973], ["H", "2a", 0.493, 0.8167, 0.413], ["P", "2a", 0.1304, 0.4029, 0.4133]], "relaxed_in": "r²SCAN+rVV10", "before_relaxation": {"source": "a measured one from the Crystallography Open Database", "space_group": "P2_1", "cell": {"a": 12.079, "b": 5.832, "c": 12.562, "beta": 115.53}, "sites": [["C", "2a", 0.0191, 0, 0.3615], ["C", "2a", 0.0261, 0.1932, 0.3045], ["C", "2a", 0.0311, 0.9503, 0.871], ["C", "2a", 0.0464, 0.7451, 0.8211], ["C", "2a", 0.0984, 0.9936, 0.4859], ["C", "2a", 0.0995, 0.9958, 0.9904], ["C", "2a", 0.134, 0.588, 0.8947], ["C", "2a", 0.1703, 0.1818, 0.5299], ["C", "2a", 0.1859, 0.8374, 0.0619], ["C", "2a", 0.2025, 0.634, 0.0134], ["C", "2a", 0.2508, 0.2233, 0.6546], ["C", "2a", 0.259, 0.0638, 0.742], ["C", "2a", 0.2601, 0.4208, 0.3791], ["C", "2a", 0.2923, 0.246, 0.3222], ["C", "2a", 0.3196, 0.4257, 0.6919], ["C", "2a", 0.3298, 0.6212, 0.4097], ["C", "2a", 0.3321, 0.1054, 0.8604], ["C", "2a", 0.3921, 0.2715, 0.2958], ["C", "2a", 0.3939, 0.4651, 0.8108], ["C", "2a", 0.4006, 0.3061, 0.8955], ["C", "2a", 0.4309, 0.6458, 0.3847], ["C", "2a", 0.4612, 0.4714, 0.3272], ["H", "2a", 0.0269, 0.56, 0.1774], ["H", "2a", 0.0346, 0.3773, 0.678], ["H", "2a", 0.0873, 0.135, 0.0232], ["H", "2a", 0.1005, 0.8666, 0.534], ["H", "2a", 0.1465, 0.4482, 0.8625], ["H", "2a", 0.2136, 0.9251, 0.7192], ["H", "2a", 0.233, 0.8685, 0.1434], ["H", "2a", 0.2457, 0.1084, 0.3013], ["H", "2a", 0.2613, 0.5256, 0.0619], ["H", "2a", 0.3082, 0.7419, 0.4479], ["H", "2a", 0.3155, 0.5373, 0.6352], ["H", "2a", 0.3355, 0.9963, 0.9179], ["H", "2a", 0.4131, 0.1523, 0.2563], ["H", "2a", 0.4405, 0.6024, 0.8343], ["H", "2a", 0.4514, 0.334, 0.9766], ["H", "2a", 0.4705, 0.9886, 0.6908], ["H", "2a", 0.4789, 0.7816, 0.407], ["P", "2a", 0.1273, 0.3962, 0.4132]]}}, "values": {"formation_energy_eV_per_atom": 0.038, "energy_above_hull_meV_per_atom": 175, "cohesive_energy_eV_per_atom": 5.28, "band_gap_eV": 1.97, "gap_is_direct": false, "least_direct_gap_eV": 2.02, "density_g_per_cm3": 1.36, "volume_Å3_per_atom": 9.54, "magnetic_order": "none", "covalent_groups_of_non_metals_per_formula_unit": {"C22H17P": 1}, "dimensions_of_bonding": 0, "is_polar": true, "nearest_neighbours_Å": {"C–H": 1.08, "C–C": 1.37, "C–P": 1.81}, "neighbours": {"C1, C3, C5, C6, C7, C9, C10, C12, C14, C15, C16, C17, C18, C19, C20, C21 and C22": "1 H at 1.08 to 1.09 Å and 2 C at 1.37 to 1.43 Å (C–C–C 115 to 121°)", "C2, C8 and C13": "2 C at 1.37 to 1.46 Å (119 to 126° apart) and 1 P at 1.81 to 1.83 Å", "C4 and C11": "3 C at 1.40 to 1.46 Å", "H1, H2, H3, H4, H5, H6, H7, H8, H9, H10, H11, H12, H13, H14, H15, H16 and H17": "1 C at 1.08 to 1.09 Å", "P": "3 C (2 at 1.81 and 1 at 1.83 Å)"}, "lowest_mixture_of_other_formulas": [{"formula": "CH4", "space_group": "I-43m", "share_of_atoms": 0.531, "formation_energy_eV_per_atom": -0.258, "structure_is_from": "the Materials Project"}, {"formula": "C", "share_of_atoms": 0.444}, {"formula": "P", "share_of_atoms": 0.025}], "energy_above_that_mixture_meV_per_atom": 175}, "measured": ["Measured at 150 K: a = 12.079 Å, b = 5.832 Å, c = 12.562 Å and β = 115.53° (Bousrez et al., Dalton transactions, 2013; COD 7023307). The relaxed volume is 4.4% smaller. In the measured cell, the relaxed fractional coordinates put every atom but H within 0.10 Å of its measured place, and every H within 0.26 Å. A measured place of H is often rough, above all where it was found with X-rays, which hardly see H and put it too near the atom that it is bonded to."], "notes_on_the_results": {"notes": ["DFT reaches this structure both by itself and after a learned potential has taken the relaxation's first steps. No distortion of lower symmetry was looked for, except any that an order of spins or orbitals brings, so the crystal may be unstable against one.", "The strongest bonds, judged by their lengths, form separate C₂₂H₁₇P groups, and the shortest contact between those is H–H at 2.13 Å. Between atoms other than H it is C–P at 3.47 Å.", "The formation energy is relative to graphite, H₂ molecules and black P (measured enthalpies usually start from red P or else from white P, which lies higher).", "No moments survive from a start with parallel spins.", "The band gap is indirect, from the zone-boundary point k = (0, 0, 0.5) to the zone-boundary point k = (0, 0.5, 0.5). The least direct gap lies at a point near k = (0.07, 0.48, −0.52). Here k is in the reciprocal axes of the conventional cell.", "In our tests on crystals of molecules, so narrow a gap in r²SCAN+rVV10 was typically 25 to 40% narrower than HSE06's, which may itself be too narrow."]}, "run_times": {"relaxation_and_ground_state": ["The learned potential PET-MAD, first guess at the structure, which DFT may not use (80 atoms): 54 s on 4 vCPUs (Intel Xeon).", "r²SCAN+rVV10 single point, 2 runs (80 atoms, 12 k-points, spin-polarised): 17 to 23 s each on 16 vCPUs (AMD EPYC).", "r²SCAN+rVV10 relaxation, 4 runs (80 atoms): from 17 s (12 k-points, 5 steps) to 87 s (63 k-points, 2 steps) on 16 vCPUs, summing to 2.8 min.", "r²SCAN+rVV10 single point with band energies, 3 runs (80 atoms, 12 k-points): from 14 s (bands at 10 k-points) to 33 s (bands at 48 k-points) on 16 vCPUs (AMD EPYC), summing to 62 s.", "Together these used 76 vCPU-minutes."]}}